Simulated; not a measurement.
{"film": "amorphous In–Ga–Sn oxide (In:Ga:Sn = 4:1:1)", "defect": "one added H", "series": "Added H atoms in amorphous In–Ga–Sn oxide (In:Ga:Sn = 4:1:1), from site to site", "method": "Plane-wave PAW DFT in our DFT code, at the one k-point (¼, ¼, ¼) and at the film's own fixed lattice. r²SCAN found the structures, with the middle of a smooth cutoff at 330 eV in the searches and then at 540 eV. HSE06, DD-PBE0 and HISS are single points at those structures, at 510 eV. DD-PBE0 has 1/ε∞ = 0.254 of exact exchange, by the film's calculated ε∞, and HISS is a double range-separated hybrid. An even number of electrons was relaxed without spin, and then tested for a lower magnetic state in r²SCAN, but in the hybrids only at saddles with a narrow gap. \"HSE06, relaxed\" is no single point, but has each structure converged again in HSE06. At each charge DFT relaxed starting structures about the site, and for a full shell that stayed there a learned potential proposed more. The lowest form at the site was taken, which needn't be the lowest in the cell. Where hops were searched, it then settled, step by step, into any lower minimum that it reaches with its electrons kept, either over less than 0.2 eV or, if that minimum is no hop away, by a way no higher than its lowest hop. Values are for the settled form unless they say otherwise. H was searched throughout one sphere, of radius 3.5 Å about an O, so its forms lie at different places. At +1 it's a hydroxyl. At −1 it was searched as H⁻ on metal, and separately as a hydroxyl beside two electrons that metals trap within 4.2 Å of the H, and a level takes the lower of those in each method unless it says otherwise. That second search mostly began by drawing two metals together as the O between them made way, or by making room for a lone pair on any Sn, Sb or Ge. It had no learned potential, hops or settling, so how fast its form arises is unknown, and charge 0 wasn't started from it. A formation energy has the Fermi level at the conduction edge, counts O from ½O₂ and H from ½H₂ at rest, and has Kumagai and Oba's correction for a charge's images. A level (q/q′) is the Fermi level at which those charges tie. Levels are counted from the same method's conduction edge in the perfect cell, with its atoms at rest, so a negative one is in the gap and a positive one in the band. That edge is at Γ, from a 2×2×2 mesh. Electrons that spread over more than a quarter of the atoms are the band's, and give no value. Atoms' shares and charges, lengths and harmonic wavenumbers are r²SCAN's. A free energy adds the ideal gas and three modes for each atom that comes or goes, and no other change in the film's vibrations or edges. To see whether the glass itself had relaxed, each full shell's form was undone, with any missing O put back in the best of up to 25 holes. A form one hop away wasn't, and may include such a gain. It's the end of one of the lowest few hops, and others may end lower. A metal counts as bonded to O and to H within 2.65 and 2.45 Å for In, 2.35 and 2.2 Å for Ga and 2.6 and 2.35 Å for Sn. A bond to O is broken or made if it passes that by 0.15 Å on both sides. Coordinates are in Å from the O, the vacant site, the H or the middle of two H.", "film's_making": "The film is modelled by 6 cubic and periodic cells of 155 atoms, with no surface and no hydrogen of their own. They're fully oxidised (In at +3, Ga at +3, Sn at +4), so no cation dopes them, and they have no carriers. A learned potential cooled each from a melt, at 30 K/ps from 1,900 to 700 K, at no pressure. Its cations began mixed at random, and cells so small can't show whether they would separate. r²SCAN relaxed the cells to zero pressure, though a cube keeps a shear stress, mostly of 1 to 2 GPa, and aged them: it put a vacancy (neutral, and +2) or a proton at each O, or a hydride beside each metal atom, relaxed, undid that and relaxed again, and kept forms that were over 0.04 eV lower with no O–O or metal–metal bond. A wider search can still find lower ones. A sputtered or ALD film isn't made so, and its structure may differ.", "known_errors": "A random sample of defects was repeated, across some tens of amorphous oxides of In or Sn with various other cations. At the same structures, 34 r²SCAN levels differed in VASP by 0.03 eV, and 70 formation energies by 0.05 (root mean squares; 2 and 4% of the gap). From each method's conduction edge, 136 levels lay on average 0.53 eV higher in r²SCAN than in the RPA with G₀W₀'s edge, and 0.38 higher in HSE06 (20 and 14% of G₀W₀'s gap). DD-PBE0's and HISS's differed from the RPA's by 2 and 4% of it (root mean squares), though their gaps are 19 and 23% wider. None of those was a one-electron level, or that of a hydroxyl's own search. At 16 sites in ten oxides with other cations than In, Ga and Zn, about 50% more starts were added to r²SCAN's search for a hydroxyl at −1. Fourteen kept their energy within 0.05 eV. One came out 0.09 eV higher, and one 0.74 lower, which lowers its level by about a third of r²SCAN's gap. The following tests are of the same methods in amorphous In–Ga–Zn oxides. At 34 sites r²SCAN's search was repeated with twice the effort and another seed. Of their 60 forms, 49 kept their energy within 0.05 eV. Seven came out lower, by up to 0.4 eV (about 30% of r²SCAN's gap), and four higher, by up to 0.75. Forms in five compositions were relaxed again in cells eight times as large, in r²SCAN at the lower cutoff and with no new search. Some bare vacancies then gave their electrons to the band, and fell by 0.4 to 1.5 eV (30% of r²SCAN's gap or more), so the small cell can hold forms that a film wouldn't. They were all three neutral ones whose filled level lay within 0.3 eV of the conduction edge, three of 13 from there to 0.7, and seven of nine at +1 within 0.6, but none of 13 deeper forms. With electrons kept at the defect, 39 levels moved by 0.05 eV (root mean square; 4% of that gap), and 81 formation energies by 0.06, but 20 others, in which more than five atoms move over 0.5 Å, by 0.18 (15%). Those tests were made before the hydroxyl was searched at −1. With about twice the starts its energy stayed within 0.05 eV at 17 of 24 sites, fell at six, by up to 0.3 eV (about 25% of r²SCAN's gap), and rose at one, by 0.4. A site then also starts from the whole cell's other minima, which lowered about one in eight, by a median of 0.3 eV and up to 1.2. Others may be missed by as much. In cells eight times as large, 20 forms with two electrons trapped beside one H were relaxed again too. Five of the nine whose filled level lay over r²SCAN's conduction edge or within 0.3 eV of it gave them to the band, but none of 11 deeper ones. With their electrons kept, their levels moved by 0.05 eV (root mean square; 3% of r²SCAN's gap). With the hydroxyl, 13 r²SCAN levels differed in VASP by 0.02 eV (2% of the gap), and 11 lay on average 0.57 eV over the RPA's, HSE06's 0.36 over, DD-PBE0's 0.04 under and HISS's 0.06 over (19, 12, 1 and 2% of G₀W₀'s gap). The correction for images puts its whole charge at the H, which by a model of two point charges lowers its level by about 0.02 eV.", "lab_check": "Nothing that this method gives for defects in this film has been checked against measurements. Against six measured amorphous oxides with Sn or Mg, HSE06's gaps were on average 31% too narrow, and HISS's and DD-PBE0's 12 and 15% off (root mean squares). What follows is of the same method in oxides of In, Ga and Zn alone. We found no measured thermodynamic level or formation energy of this defect in an amorphous film, so those and their trends with composition are unchecked. r²SCAN and HSE06 make H a shallow donor in crystalline ZnO, In₂O₃ and β-Ga₂O₃, as H or muonium is observed to be, while DD-PBE0 and HISS put its (+1/−1) level 0.3 eV under β-Ga₂O₃'s conduction edge. In dense amorphous InGaZnO₄ each method makes the lowest H⁺ stabler than the lowest H⁻ up to the conduction edge, in all eight cells, and in HSE06 no neutral atom was stable at any of 58 sites, as measured carriers and muons imply. A hydroxyl beside two trapped electrons, which was searched after that check, is stabler than the cell's lowest H⁺ at the edge in one of them in DD-PBE0 and HISS, and in none in r²SCAN or HSE06. With no bar set, H⁻'s filled level there (at the 50 or so sites where it stood out from the valence band) was on average 27% shallower in HSE06 than a measured state that grows with H but may be OH's, and 3 to 6% deeper in HISS and DD-PBE0. Five of hydrogen's harmonic wavenumbers in crystalline ZnO and In₂O₃ were 5.3% from measured ones in r²SCAN (root mean square, with the stretches' anharmonicity taken out), which just misses our bar of 5%. HSE06's gap of amorphous InGaZnO₄ is 21% under measured ones, and DD-PBE0's and HISS's are 8 to 9% over.", "cell": {"atoms": "In40 Ga10 Sn10 O95", "side_Å": 12.67, "film's_density_g/cm³": 6.61}, "site": "cell 4, site 120, an O that was chosen at random, apart from its cell's others", "cell's_gap_eV": {"r²SCAN": 1.07, "HSE06": 2.01, "DD-PBE0": 2.74, "HISS": 2.92, "HSE06, relaxed": 2.08}, "calculated_static_permittivity_in_the_correction": 15.8, "charges": [{"charge": "+1", "starting_structures": "57, of which 9 went to another place or bonding", "hydrogen_is": "a hydroxyl", "hydrogen": [{"nearest_O_Å": 0.973, "next_O_Å": 2.26, "between_those_O_Å": 2.9, "nearest_O's_metals": "Ga at 1.93 Å (5 O), Sn at 2.23 Å (6 O)", "Bader_charge_e": 0.6}], "from_the_chosen_site_Å": 4.94, "film's_change": {"furthest_move": "In by 0.99 Å", "move_over_0.5_Å": "1 In", "bonds_broken": "1 In–O", "bonds_made": "3 In–O"}, "atoms_within_3.5_Å_xyz": "H 0.00 0.00 0.00; O 0.37 0.90 0.02; O -0.32 -1.21 1.88; Ga 0.61 1.57 -1.78; O -2.36 -0.87 -0.30; Sn 2.53 0.56 0.42; O 2.25 -1.49 0.32; In -1.32 0.58 2.46; O 2.47 0.95 -1.57; Sn -2.00 -2.25 1.16; O 0.17 0.52 -3.18; O 2.15 0.28 2.42; In -3.02 1.06 -0.84; O -2.70 1.57 1.19; O -1.39 2.22 -2.11; O -0.99 -3.21 -0.33; Sn 1.71 -1.71 2.40", "H's_wavenumbers_cm⁻¹": [3642, 855, 768], "formation_energy_eV": {"r²SCAN": -0.97, "HSE06": -0.79, "DD-PBE0": -0.47, "HISS": -0.34, "HSE06, relaxed": -0.75}, "of_which_the_images'_correction_in_r²SCAN_eV": 0.07, "to_add_for_a_free_energy_eV": {"for its H, against 0.05 bar of H₂": {"100 °C": 0.44, "250 °C": 0.57}}}, {"charge": "0", "searched_without": "any start from the hydroxyl beside trapped electrons, which with one electron may be a form too, and the lowest", "starting_structures": "2, of which 1 trapped their charge elsewhere in the film and 1 gave electrons to the conduction band", "no_form": "r²SCAN found none here, and the hybrids weren't tried."}, {"charge": "−1", "searched_as": "H⁻ on metal", "starting_structures": "45, of which 8 gave electrons to the conduction band and 4 went to another place or bonding", "hydrogen_is": "H on metal", "hydrogen": [{"nearest_O_Å": 2.498, "its_metals": "In at 1.84 Å (5 O), In at 1.94 Å (5 O)", "Bader_charge_e": -0.42}], "from_the_chosen_site_Å": 2.39, "film's_change": {"furthest_move": "O by 0.31 Å"}, "atoms_within_3.5_Å_xyz": "H 0.00 0.00 0.00; In -1.06 0.95 1.17; In -0.53 0.20 -1.85; O 0.63 -1.73 -1.68; O -1.62 1.76 -0.77; O -0.24 -2.24 1.25; O 0.83 0.20 2.48; O -1.86 -1.51 -1.36; O 2.38 1.51 -0.38; Ga -0.79 -2.78 -0.49; O 0.22 2.68 1.33; Ga 1.11 -1.64 2.39; In 2.08 1.72 1.68; O -1.93 -0.25 2.71; O 0.76 1.48 -2.94", "H's_wavenumbers_cm⁻¹": [1467, 1183, 578], "highest_filled_Kohn–Sham_level_with_over_8%_on_H,_where_near_or_over_the_valence_edge_eV": {"r²SCAN": -1.12, "HSE06": -1.93, "DD-PBE0": -2.66, "HISS": -2.78, "HSE06, relaxed": -2.01}, "formation_energy_eV": {"r²SCAN": 1.13, "HSE06": 0.98, "DD-PBE0": 0.65, "HISS": 0.53, "HSE06, relaxed": 0.94}, "of_which_the_images'_correction_in_r²SCAN_eV": 0.09, "to_add_for_a_free_energy_eV": {"for its H, against 0.05 bar of H₂": {"100 °C": 0.32, "250 °C": 0.44}}}, {"charge": "−1", "searched_as": "a hydroxyl beside two trapped electrons", "starting_structures": "97, of which 65 gave electrons to the conduction band, 2 went to another place or bonding and 1 trapped their charge elsewhere in the film. The structure given was relaxed from a minimum of another search in this cell", "hydrogen_is": "a hydroxyl", "hydrogen": [{"nearest_O_Å": 0.993, "next_O_Å": 1.6, "between_those_O_Å": 2.59, "nearest_O's_metals": "In at 2.13 Å (6 O), In at 2.14 Å (6 O)", "Bader_charge_e": 0.61}], "trapped_electrons": {"of_the_highest_filled_level": "In with 3 O has 27% (and gains 0.85 e), In with 5 O has 9% (and gains 0.25 e)", "closest_of_those_metals": "In–In at 2.91 Å, against 3.31 in the perfect film"}, "from_the_chosen_site_Å": 3.43, "film's_change": {"furthest_move": "O by 2.96 Å", "move_over_0.5_Å": "2 O and 1 In", "bonds_broken": "6 In–O", "bonds_made": "3 In–O"}, "atoms_within_3.5_Å_xyz": "H 0.00 0.00 0.00; O -0.77 -0.60 0.17; O 1.25 1.01 -0.11; In 0.93 1.13 1.99; In -1.80 -0.51 -1.68; In -2.24 0.32 1.42; O -0.92 2.08 1.56; O -0.35 -0.37 2.82; O -0.47 0.88 -2.69; O -2.75 1.07 -0.53; O -0.60 -2.51 -1.53; In 1.22 1.89 -2.00; Sn 3.13 0.15 -0.18; O 2.57 -1.90 -0.64; O 2.78 0.10 1.81; Ga 1.17 -2.93 -1.17; Ga -0.11 -2.22 2.62", "H's_wavenumbers_cm⁻¹": [3100, 1181, 884], "trapped_electrons'_Kohn–Sham_level_eV": {"r²SCAN": -0.28, "HSE06": -0.82, "DD-PBE0": -1.5, "HISS": -1.35, "HSE06, relaxed": -0.96}, "formation_energy_eV": {"r²SCAN": 0.87, "HSE06": 0.67, "DD-PBE0": 0.36, "HISS": 0.45, "HSE06, relaxed": 0.63}, "of_which_the_images'_correction_in_r²SCAN_eV": 0.07, "to_add_for_a_free_energy_eV": {"for its H, against 0.05 bar of H₂": {"100 °C": 0.44}}, "relaxed_at_+1,_in_r²SCAN_at_the_lower_cutoff": {"over_the_form_given_at_+1_eV": 0.91, "film's_furthest_atom_from_its_first_place_Å": 2.85}}], "level_(+1/−1)_from_the_conduction_edge_eV": {"r²SCAN": 0.92, "HSE06": 0.73, "DD-PBE0": 0.42, "HISS": 0.4, "HSE06, relaxed": 0.69}, "that_level_with_each_form_at_−1_eV": {"searched as H⁻ on metal": {"r²SCAN": 1.05, "HSE06": 0.88, "DD-PBE0": 0.56, "HISS": 0.43, "HSE06, relaxed": 0.85}, "searched as a hydroxyl beside two trapped electrons": {"r²SCAN": 0.92, "HSE06": 0.73, "DD-PBE0": 0.42, "HISS": 0.4, "HSE06, relaxed": 0.69}}, "stable_charge_at_the_conduction_edge,_before_any_hop": {"r²SCAN": "+1", "HSE06": "+1", "DD-PBE0": "+1", "HISS": "+1", "HSE06, relaxed": "+1"}, "those_methods_agree_on_it": true, "notes": ["At charge +1, it settled outside the places or the bonding that were searched, and the values are for where it went.", "In the second form at −1, in r²SCAN, the highest filled level lies over the conduction edge or within 0.3 eV of it, so in a larger cell the band may take its electrons.", "In the second form at −1, the film doesn't go back once the defect is undone, but in r²SCAN stays 1.83 eV over where it began."], "note_on_the_runs": "A run of rough relaxations has up to four, with the time of all and the steps of the longest.", "run_times": ["rough r²SCAN relaxations of a search, in our DFT code, 61 runs (155 to 156 atoms): 72 to 3,105 s each on 4 vCPUs (AMD EPYC, AMD EPYC 9755, Intel Xeon).", "relaxations with a learned potential, and not DFT, 2 runs (156 atoms): 7 to 8 s each on one shared H100.", "r²SCAN relaxation and single point, in our DFT code, 5 runs (155 to 156 atoms): 181 to 339 s each on 8 vCPUs (AMD EPYC, AMD EPYC 9755, Intel Xeon).", "single points in HSE06, DD-PBE0, HISS, with the search for lower states, in our DFT code, 4 runs (155 to 156 atoms): 37 to 51 s each on one H100.", "HSE06 relaxation and single point, in our DFT code, 4 runs (155 to 156 atoms): 22 to 36 s each on one H100.", "r²SCAN force constants by finite differences, in our DFT code, 3 runs (156 atoms): 336 to 649 s each on 8 vCPUs (AMD EPYC, AMD EPYC 9755, Intel Xeon).", "the molecule H₂ in each method, in our DFT code (2 atoms): 42 s on one H200.", "single points in r²SCAN, HSE06, DD-PBE0, HISS, with the search for lower states, in our DFT code (155 atoms): 105 s on one H100.", "single points in HSE06, with the search for lower states, in our DFT code (155 atoms): 33 s on one H100."]}